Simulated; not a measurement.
{"material": "amorphous SiO₂/largely crystalline HfO₂ with an oxide layer of 75% Tb and 25% P", "family": "dipole layers between amorphous silica and largely crystalline hafnia", "design": {"dopant": "Tb", "codopant": "P", "share": 25}, "added_cations_1e14_per_cm2": {"P": 1.81, "Tb": 5.44}, "method": "Learned potentials made this structure. NEP89 quenched the two films, and PET-MAD relaxed them, and then, with every mass set to 25 u, melted the middle of the stack at 5000 K, held it at 3200 K for 4.5 ps, cooled it to 1400 K in 9 ps and then to 100 K, and relaxed it. r²SCAN in our DFT code at 500 eV (PAW, Γ point, dipole correction) then relaxed it for up to 12 steps, towards 0.12 eV/Å. Atoms tagged 0 stayed where the potentials put them, and those tagged 2 moved as one body. The undoped stacks' and crystalline oxides' values were calculated beforehand in our DFT code, with the same PAW files. A threshold shift is the vacuum step of a blank, which is the same stack with a layer of HfO₂, less this stack's. The learned potential is poor for open 4f shells, so it melted Y in place of Tb, and only the DFT relaxation tells the two apart. There Tb is trivalent, with its 4f electrons held in the core, so their levels are left out of the gap. In trials with P alone, no chain of bonds joined the silica to the hafnia in 3 of 16 cells. The shift of such a cell is that of two separate faces with the oxide between them, and not of a bonded gate stack.", "check_against_measurements": "This method missed its check: for six elements, differences between mean shifts were 0.32 V off, where 0.25 was allowed and predicting no change gives 0.44. That supports a large change's direction, and not its size. The other quantities are unchecked. No measured shift was compared for P. No measured shift was compared for Tb.", "limits": "There is no silicon channel, gate metal or fixed charge, and the layer was put at the interface by hand. The potentials have no explicit long-range electrostatics. PET-MAD's energies favour large dipoles more than r²SCAN's do, so it probably exaggerates differences between layers. The slab's free faces can set its gap. The melt's height is fixed by an assumed volume for each oxide, which the added thickness mostly repeats.", "note": "This is one small glass. Its step scatters from glass to glass by 0.6 to 1.2 V, depending on the layer, so only the mean of many is a prediction. A state's shares are as our DFT code divides it among the atoms, and another division would give other shares.", "caution": "Some of these results are doubtful; see the notes after them.", "zero_of_the_shifts": "The blank only adds HfO₂ to HfO₂, which should shift nothing, yet its vacuum step lies 0.26 ± 0.05 V from that of the stack with no layer, for an unknown cause. So the zero of these shifts is unsure by about that much, and those from the blank were mostly more negative than the measured ones.", "threshold_shift_of_all_cells_V": {"mean": -0.314, "standard_error": 0.079, "cells": 126, "mean_from_the_stack_with_no_layer": -0.048}, "r2SCAN": {"vacuum_step_hafnia_less_silica_eV": -1.591, "slab_gap_eV": 4.207, "highest_filled_state_shares": {"O": 0.95, "Si": 0.02, "Hf": 0.01, "Tb": 0.01, "P": 0.0}, "lowest_empty_state_shares": {"O": 0.4, "Si": 0.0, "Hf": 0.6, "Tb": 0.0, "P": 0.0}, "threshold_shift_V": 0.09, "largest_force_left_eV_per_angstrom": 1.065, "dopants": {"P": {"effective_coordination_number": 3.94, "oxygen_bond_angstrom": 1.533, "share_of_its_oxygens_on_Si": 0.25, "share_of_its_oxygens_on_Hf": 0.25}, "Tb": {"effective_coordination_number": 5.81, "oxygen_bond_angstrom": 2.288, "share_of_its_oxygens_on_Si": 0.31, "share_of_its_oxygens_on_Hf": 0.5}}, "Si_O_Si_bridges": 44, "oxygens_on_one_Si": 8, "O_O_bonds": 0}, "structure_from_the_learned_potentials": {"cell_angstrom": [10.5, 10.5, 30.0], "elements": "O Si O O O O Si O O O Si O O O Si O O Si O Si O Si O O O Si O Si Si O Si Si O O O O Si O O O O O Si O O O O O Si Si Si Si O O O O O O O O Si O O Si Si Si O O Si O Si O O Hf O Hf Hf Hf Hf O Hf O Hf Hf O O Hf O Hf O Hf O Hf O O Hf O O O Hf O Hf O O O O O O O O O O Hf O O O O O O O O O O O Hf Hf Hf O Hf O O Hf O O O O Hf O Hf O Hf O O O O O O O O O O O O O O O Tb Tb Tb Tb Tb P P Tb O O", "tags": "0101000010011010010001010111010000100011110111101101010110111110100100111122112212211212121122221111122122211221212221111222122111121211122221211111111111111111111111", "positions_angstrom": [[2.121, 7.28, 5.466], [6.339, 8.609, 10.215], [10.264, 1.556, 8.201], [9.203, 5.033, 15.715], [2.691, 8.242, 7.955], [8.355, 8.876, 7.02], [4.831, 10.38, 6.349], [0.05, 10.174, 6.24], [6.039, 2.867, 12.918], [6.27, 8.581, 8.588], [0.687, 0.964, 6.977], [2.146, 9.567, 11.477], [1.558, 2.347, 9.985], [10.127, 7.461, 5.837], [0.867, 9.839, 12.51], [0.096, 8.623, 8.252], [5.405, 4.219, 6.615], [5.265, 5.985, 10.387], [1.073, 3.748, 7.805], [0.381, 2.865, 8.96], [3.674, 9.359, 5.771], [9.953, 4.289, 11.53], [3.021, 3.514, 5.942], [0.293, 8.344, 12.899], [0.8, 4.905, 5.482], [4.676, 3.76, 12.601], [0.691, 6.471, 14.618], [4.555, 10.07, 14.41], [0.868, 6.426, 6.049], [5.23, 4.779, 11.452], [1.425, 3.586, 6.23], [3.498, 0.993, 8.572], [4.831, 1.484, 5.875], [4.603, 10.494, 7.942], [3.438, 2.869, 11.932], [6.742, 6.724, 6.858], [9.913, 8.779, 6.79], [4.023, 2.496, 8.174], [3.569, 0.732, 10.167], [2.299, 4.76, 10.513], [7.606, 9.401, 10.87], [10.16, 5.836, 12.059], [6.857, 8.356, 7.102], [3.887, 6.81, 10.574], [8.249, 8.522, 15.506], [9.979, 3.868, 9.916], [6.455, 7.044, 10.68], [1.055, 6.288, 7.668], [2.425, 6.307, 10.933], [0.604, 6.78, 13.036], [1.317, 7.613, 8.558], [8.417, 10.363, 11.908], [0.813, 2.128, 5.827], [10.021, 10.392, 11.704], [2.126, 0.716, 7.72], [4.211, 10.242, 12.831], [1.309, 0.283, 13.718], [6.137, 9.443, 6.106], [8.465, 3.888, 12.004], [1.373, 7.209, 10.102], [3.697, 10.057, 11.301], [0.75, 3.486, 12.177], [4.06, 4.305, 13.971], [5.452, 5.758, 7.229], [7.693, 2.65, 12.697], [3.242, 7.932, 6.437], [4.287, 6.706, 6.622], [4.924, 9.188, 10.705], [4.372, 2.923, 6.631], [5.309, 5.519, 8.835], [2.065, 3.303, 11.201], [3.453, 9.351, 15.367], [4.138, 1.947, 20.36], [7.54, 5.884, 19.249], [2.519, 3.349, 22.513], [4.27, 4.763, 22.999], [4.244, 5.595, 18.682], [9.702, 2.984, 20.26], [4.269, 10.01, 23.013], [6.024, 5.875, 22.719], [6.087, 8.564, 20.426], [9.518, 3.345, 22.517], [0.769, 4.76, 22.999], [2.368, 8.617, 20.453], [2.512, 4.448, 18.866], [2.519, 0.623, 22.717], [9.529, 8.312, 20.383], [4.268, 8.636, 24.484], [0.514, 0.099, 18.423], [7.765, 3.388, 24.472], [4.374, 0.623, 18.848], [3.578, 1.442, 17.365], [9.52, 2.094, 24.101], [2.519, 8.597, 22.529], [4.266, 3.391, 24.47], [0.77, 10.009, 23.013], [5.988, 9.241, 14.578], [7.765, 7.322, 20.682], [4.26, 9.495, 20.851], [0.805, 5.74, 19.089], [7.712, 9.836, 20.889], [7.771, 4.761, 23.002], [0.769, 6.195, 24.53], [9.236, 9.617, 18.863], [4.27, 0.952, 24.529], [6.016, 3.351, 22.515], [6.017, 8.598, 22.529], [0.771, 4.428, 20.886], [7.793, 4.521, 20.739], [0.77, 0.951, 24.531], [0.772, 3.389, 24.47], [2.569, 9.859, 18.804], [2.52, 7.342, 24.108], [4.296, 4.512, 20.844], [7.775, 6.195, 24.533], [9.519, 0.618, 22.722], [6.022, 0.623, 22.719], [0.784, 7.228, 20.524], [9.947, 4.223, 18.675], [7.852, 2.016, 20.633], [0.682, 9.752, 20.774], [9.521, 5.873, 22.715], [9.518, 8.594, 22.528], [4.269, 6.196, 24.528], [6.032, 3.155, 20.337], [7.768, 10.008, 23.015], [6.02, 2.099, 24.1], [9.438, 6.817, 18.833], [2.524, 3.202, 20.441], [9.374, 1.64, 18.609], [1.001, 1.938, 19.984], [2.52, 2.099, 24.098], [6.039, 9.775, 18.818], [2.518, 5.875, 22.714], [2.989, 7.165, 19.205], [0.656, 8.906, 17.247], [7.734, 0.577, 19.215], [7.77, 0.95, 24.534], [9.521, 7.341, 24.108], [0.77, 8.636, 24.484], [6.021, 7.344, 24.11], [5.721, 6.937, 19.313], [7.765, 8.635, 24.486], [5.972, 4.47, 18.817], [1.495, 3.373, 15.651], [7.839, 1.361, 11.714], [7.784, 3.419, 16.899], [8.093, 9.925, 13.472], [1.187, 6.267, 17.21], [0.654, 1.102, 16.781], [7.421, 0.388, 15.786], [7.554, 6.005, 17.177], [6.639, 4.716, 15.173], [3.856, 6.119, 16.828], [6.131, 1.78, 18.778], [8.193, 2.41, 14.19], [9.8, 7.226, 16.419], [2.657, 8.137, 17.066], [10.049, 3.01, 16.69], [2.341, 1.334, 15.4], [6.356, 2.414, 15.334], [7.478, 9.663, 14.89], [7.741, 4.819, 16.185], [2.482, 5.166, 15.244], [2.144, 6.459, 12.528], [4.64, 1.114, 14.89]]}, "structure_after_r2SCAN": {"cell_angstrom": [10.5, 10.5, 30.0], "elements": "O Si O O O O Si O O O Si O O O Si O O Si O Si O Si O O O Si O Si Si O Si Si O O O O Si O O O O O Si O O O O O Si Si Si Si O O O O O O O O Si O O Si Si Si O O Si O Si O O Hf O Hf Hf Hf Hf O Hf O Hf Hf O O Hf O Hf O Hf O Hf O O Hf O O O Hf O Hf O O O O O O O O O O Hf O O O O O O O O O O O Hf Hf Hf O Hf O O Hf O O O O Hf O Hf O Hf O O O O O O O O O O O O O O O Tb Tb Tb Tb Tb P P Tb O O", "tags": "0101000010011010010001010111010000100011110111101101010110111110100100111122112212211212121122221111122122211221212221111222122111121211122221211111111111111111111111", "positions_angstrom": [[2.121, 7.28, 5.466], [6.354, 8.571, 10.209], [10.264, 1.556, 8.201], [9.04, 4.962, 14.972], [2.691, 8.242, 7.955], [8.355, 8.876, 7.02], [4.831, 10.38, 6.349], [0.05, 10.174, 6.24], [5.986, 2.621, 12.73], [6.27, 8.581, 8.588], [0.687, 0.964, 6.977], [2.214, 9.497, 11.242], [1.51, 2.299, 9.988], [10.127, 7.461, 5.837], [0.866, 9.845, 12.142], [0.096, 8.623, 8.252], [5.405, 4.219, 6.615], [5.274, 5.94, 10.405], [1.073, 3.748, 7.805], [0.381, 2.865, 8.96], [3.674, 9.359, 5.771], [9.872, 4.284, 11.454], [3.021, 3.514, 5.942], [0.255, 8.363, 12.468], [0.8, 4.905, 5.482], [4.664, 3.578, 12.561], [0.515, 6.57, 14.271], [4.552, 10.003, 14.214], [0.868, 6.426, 6.049], [5.179, 4.766, 11.533], [1.425, 3.586, 6.23], [3.498, 0.993, 8.572], [4.831, 1.484, 5.875], [4.603, 10.494, 7.942], [3.388, 2.844, 11.815], [6.742, 6.724, 6.858], [9.913, 8.779, 6.79], [4.023, 2.496, 8.174], [3.63, 0.798, 10.15], [2.344, 4.712, 10.329], [7.638, 9.355, 10.824], [10.022, 5.876, 11.778], [6.857, 8.356, 7.102], [3.908, 6.793, 10.568], [8.136, 8.398, 15.06], [9.903, 3.816, 9.873], [6.461, 7.005, 10.689], [1.055, 6.288, 7.668], [2.452, 6.235, 10.826], [0.494, 6.814, 12.702], [1.317, 7.613, 8.558], [8.487, 10.4, 11.718], [0.813, 2.128, 5.827], [10.052, 10.437, 11.332], [2.126, 0.716, 7.72], [4.116, 10.537, 12.737], [1.266, 0.307, 13.327], [6.137, 9.443, 6.106], [8.45, 3.842, 12.068], [1.381, 7.171, 10.082], [3.728, 10.097, 11.226], [0.752, 3.614, 12.108], [4.033, 3.756, 14.049], [5.452, 5.758, 7.229], [7.643, 2.557, 12.645], [3.242, 7.932, 6.437], [4.287, 6.706, 6.622], [4.972, 9.182, 10.773], [4.372, 2.923, 6.631], [5.309, 5.519, 8.835], [2.038, 3.321, 11.114], [3.503, 9.026, 14.919], [4.084, 1.447, 19.725], [7.298, 5.462, 18.39], [2.301, 2.884, 21.637], [4.051, 4.298, 22.123], [4.0, 5.204, 17.963], [9.448, 2.533, 19.418], [4.051, 9.545, 22.136], [5.805, 5.41, 21.843], [5.869, 8.165, 19.565], [9.3, 2.88, 21.641], [0.551, 4.295, 22.123], [2.142, 8.247, 19.623], [2.287, 4.075, 18.086], [2.3, 0.158, 21.84], [9.287, 7.898, 19.537], [4.05, 8.171, 23.608], [0.3, -0.204, 17.69], [7.547, 2.923, 23.596], [4.11, 0.297, 18.1], [2.886, 1.636, 17.32], [9.302, 1.629, 23.225], [2.3, 8.132, 21.653], [4.047, 2.926, 23.594], [0.552, 9.544, 22.136], [6.068, 9.382, 14.075], [7.532, 6.881, 19.832], [4.051, 9.117, 20.011], [0.593, 5.279, 18.388], [7.504, 9.396, 19.972], [7.553, 4.296, 22.126], [0.55, 5.73, 23.654], [8.996, 9.179, 17.958], [4.051, 0.487, 23.653], [5.798, 2.886, 21.639], [5.798, 8.133, 21.653], [0.602, 3.922, 20.062], [7.558, 4.058, 19.864], [0.552, 0.486, 23.655], [0.554, 2.924, 23.594], [2.431, 9.518, 18.006], [2.301, 6.877, 23.232], [4.08, 4.051, 19.976], [7.556, 5.73, 23.657], [9.301, 0.153, 21.845], [5.803, 0.158, 21.843], [0.572, 6.844, 19.737], [9.826, 3.752, 17.889], [7.533, 1.534, 19.652], [0.424, 9.35, 19.909], [9.302, 5.408, 21.839], [9.299, 8.129, 21.652], [4.051, 5.731, 23.652], [5.825, 2.724, 19.475], [7.55, 9.543, 22.138], [5.801, 1.634, 23.224], [9.234, 6.322, 18.12], [2.343, 2.652, 19.477], [9.137, 1.249, 17.762], [0.72, 1.444, 19.235], [2.302, 1.634, 23.222], [5.761, 9.391, 17.957], [2.3, 5.41, 21.838], [2.853, 6.805, 18.505], [0.547, 8.582, 16.626], [7.475, 0.115, 18.159], [7.551, 0.484, 23.658], [9.302, 6.876, 23.232], [0.551, 8.171, 23.608], [5.803, 6.879, 23.234], [5.51, 6.514, 18.514], [7.546, 8.17, 23.61], [5.681, 4.052, 17.931], [1.122, 3.187, 15.042], [7.894, 1.386, 11.543], [7.656, 3.651, 16.507], [8.306, 10.12, 13.345], [1.035, 5.919, 16.587], [0.449, 0.771, 16.038], [7.41, 0.226, 15.732], [7.33, 6.094, 16.37], [6.51, 4.569, 14.523], [3.659, 5.765, 16.125], [5.854, 1.459, 17.7], [8.065, 2.263, 14.168], [9.607, 7.065, 15.953], [2.518, 7.765, 16.39], [9.67, 2.61, 15.834], [2.237, 1.35, 14.989], [6.036, 2.464, 15.392], [7.512, 9.671, 14.611], [7.611, 4.854, 15.489], [2.137, 4.972, 14.692], [2.064, 6.285, 12.406], [4.558, 0.86, 15.122]]}, "notes_on_the_results": {"known_limit": "Where our DFT code holds a lanthanide's 4f shell in the core, it uses pslibrary's PAW files with an added f projector. That projector was set by agreement with VASP, so a repeat in VASP isn't wholly independent. "}, "run_times": ["melt and quench of 2 cells with the learned potential PET-MAD, 64 runs (166 atoms): 2,420 to 5,360 s each on 4 vCPUs (AMD EPYC, Intel Xeon).", "r²SCAN relaxation in our DFT code, 128 runs (166 atoms): 146 to 1,028 s each on 16 vCPUs (AMD EPYC, Intel Xeon).", "HSE06 single point in our DFT code, 4 runs (166 atoms): 544 to 955 s each on 16 vCPUs (AMD EPYC, Intel Xeon)."]}